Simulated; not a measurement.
{"formula": "Ba4Fe3Se10", "space_group": "P2_1/c", "property": "magnetic ground state among collinear orders", "method": {"name": "r²SCAN+rVV10", "program": "dft", "known_error": "On insulators without a U in our tests, it told rightly whether a magnet has a net moment or is an antiferromagnet in 124 of 135, missed measured ordered moments by 0.4 μB on average, and gave an order to 9 of 22 that really have none. Its competing phases and elements may have used one too. Put on one zero, their energies agreed within 0.13 meV per atom in nine of ten, but about one magnetic run in fifty ended in another state."}, "notes": ["The moments are spins alone, and a site's is that within a sphere whose radius is about 0.4 of its atom's shortest bond.", "A label such as Fe1 counts that element's sites, in the structure's order.", "r²SCAN's large moments can open a gap in a chalcogenide or pnictide of Fe, Co or Ni that is really a metal, as FeSe is, though a real gap may also be over twice as wide."], "caution": "Some of these results are doubtful; see the notes after them.", "values": {"magnetic_order": "antiferromagnetic", "kind_of_order_is_decided_in_this_method": true, "net_moment_μB_per_formula_unit": 0.0, "site_moments_μB": {"Fe1": [3.59, -3.59], "Fe2": [3.51, -3.51], "Se1": [0.16, -0.16], "Se2": [0.19, -0.19], "Se3": [0.16, -0.16], "Se4": [0.07, -0.07], "Se5": [0.06, -0.06]}, "list_of_orders": [{"order": "the ground state's order (spins opposed in none of the Fe1–Fe2 pairs at 2.64 Å, all of the Fe2–Fe2 pairs at 6.31 Å, half at 6.37 Å and all at 6.41 Å)", "energy_meV_per_magnetic_atom": -29}, {"order": "spins opposed in none of the Fe1–Fe2 pairs at 2.64 Å, none of the Fe2–Fe2 pairs at 6.31 Å, none at 6.37 Å and all at 6.41 Å", "energy_meV_per_magnetic_atom": -27}, {"order": "spins opposed in none of the Fe1–Fe2 pairs at 2.64 Å, none of the Fe2–Fe2 pairs at 6.31 Å, all at 6.37 Å and all at 6.41 Å", "energy_meV_per_magnetic_atom": -25}, {"order": "parallel spins", "energy_meV_per_magnetic_atom": 0}, {"order": "spins opposed in all of the Fe1–Fe2 pairs at 2.64 Å, none of the Fe2–Fe2 pairs at 6.31 Å, none at 6.37 Å and all at 6.41 Å", "energy_meV_per_magnetic_atom": 111}]}, "structure": {"cell": {"a": 8.833, "b": 8.793, "c": 12.663, "beta": 112.69}, "sites": [["Ba", "4e", 0.0605, 0.1222, 0.3341], ["Ba", "4e", 0.4695, 0.1543, 0.1537], ["Fe", "2a", 0, 0, 0], ["Fe", "4e", 0.223, 0.7117, 0.5262], ["Se", "4e", 0.0641, 0.222, 0.5889], ["Se", "4e", 0.2174, 0.6065, 0.6993], ["Se", "4e", 0.2255, 0.0109, 0.9081], ["Se", "4e", 0.3243, 0.5219, 0.089], ["Se", "4e", 0.4758, 0.2204, 0.4078]], "relaxed_in": "r²SCAN+rVV10", "starting_structure": "a calculated one from the Materials Project"}, "ground_state": {"method": "r²SCAN+rVV10", "program": "dft", "energy_above_hull_meV_per_atom": 0}, "notes_on_the_results": {"notes": ["By their coarse meshes of k-points, the list's energies can be several meV off.", "Spins are parallel out to 5.27 Å, and opposed in all of the Fe2–Fe2 pairs at 6.30 Å and in half at 6.37 Å. The spins form (1 1 −1) layers 1.1 to 2.5 Å apart, three up and three down.", "This is the lowest state found from 18 collinear starts. The list's distances and energies, per Fe, are from rougher runs with fewer k-points, on the structure relaxed from parallel spins. With the two compared states relaxed and with the full k-points, this state lies 31 meV per Fe below parallel spins. The list leaves out further states, from −14.5 up."]}}